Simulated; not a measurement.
{"formula": "BaF3", "space_group": "Pmmn", "property": "orbital make-up of the electronic states", "method": {"name": "r²SCAN, with Löwdin's projections of the states", "program": "our DFT code", "known_error": "In our tests on 61 crystals, our DFT code and VASP agreed within 0.05 eV on a centre and 1 point on a share nine times in ten, but another choice of orbitals often changes a share by 10 to 60% of itself, and typically moves a centre by 0.1 eV, or by 0.3 for an early metal's d and 0.7 for a metal's p."}, "notes": ["Our DFT code projects the states on free atoms' orbitals, made orthogonal by Löwdin's method, and our own script averages over energy, so counts and shares are approximate.", "A shell's centre is the mean energy of the middle 80% of its filled states, over all its element's atoms, and its marks are the means around their 10% and 90% points. Its count includes its share of the bonds, so a formally empty shell has one too.", "What a shell has below the lowest energy that is counted, as in the 2s bands of N, O and F, is left out, so its count can be short.", "Energies are from the valence-band top, and states are counted down to −12 eV, or −17 for Ba 5p. A shell may have gaps between its marks, so its centre is a mean and needn't be a level. Weight in a distant band can pull a mark far out, and the centre too.", "The shares of the highest filled and the lowest empty state are means over any states that are degenerate with them. Those within 0.3 eV can differ, since a flatter band nearby can outweigh that state.", "The rest of the states lies in shells that aren't named, such as most elements' outer s, or in no orbital, as between the atoms. Most metals' empty p shells aren't projected on, so their neighbours' counts and shares take in part of that weight.", "The empty d shell of Ba is projected on for the shares, and not for the counts.", "The d shell of Ba is wide enough to take in part of the neighbours' states, so its weight in the filled states can be too high.", "These states are calculated without spin–orbit coupling, which would split Ba 5p.", "The remaining notes are on the crystal's structure and ground state.", "Where the moments lie on non-metals, the gap in r²SCAN can be far narrower than a hybrid functional's.", "r²SCAN can choose the wrong magnetic order, or give one to a crystal that really has none."], "caution": "The crystal's structure or ground state is in some doubt; see the notes after the results.", "values": {"filled_shells": {"Ba 5p": {"electrons_per_atom": 5.9, "centre_eV": -8.22, "lower_mark_eV": -8.4, "upper_mark_eV": -6.9}, "F 2p": {"electrons_per_atom": 5.6, "centre_eV": -1.23, "lower_mark_eV": -3.1, "upper_mark_eV": -0.3}}, "shares_within_0.3_eV_of_the_valence_band_top_percent": {"F 2p": 95, "Ba 5d": 1, "the rest": 4}, "shares_within_0.3_eV_of_the_conduction_band_bottom_percent": {"F 2p": 96, "Ba 5d": 2, "the rest": 2}, "shares_of_the_highest_filled_state_percent": {"F 2p": 95, "Ba 5d": 1, "the rest": 4}, "shares_of_the_lowest_empty_state_percent": {"F 2p": 95, "Ba 5d": 1, "the rest": 3}}, "structure": {"origin_choice": 2, "cell": {"a": 4.476, "b": 4.6, "c": 6.48}, "sites": [["Ba", "2a", 0.25, 0.25, 0.219], ["F", "2b", 0.25, 0.75, 0.0276], ["F", "4e", 0.25, 0.0398, 0.6299]], "relaxed_in": "r²SCAN", "starting_structure": "a calculated one from the Alexandria database"}, "ground_state": {"method": "r²SCAN", "program": "our DFT code", "energy_above_hull_meV_per_atom": 13, "magnetic_order": "antiferromagnetic"}, "notes_on_the_results": {"notes": ["The highest energy at which Ba 5p holds most of the states is −7.93 eV, and the next band begins 3.50 eV above that.", "The remaining notes are on the crystal's structure and ground state.", "Learned potentials relaxed some other structures of this formula and put them higher, and DFT didn't calculate them, so one may still be lower."]}, "run_times": {"this_property": ["Our DFT code, r²SCAN single point with density of states, 2 runs (16 atoms, 4×4×4 k-mesh, 9×9×9 k-mesh for the density of states, spin-polarised): 31 to 33 s each on 16 vCPUs (AMD EPYC).", "Of these, the runs added for the analysis of the shells (methods run: r²SCAN) used 8.3 vCPU-minutes.", "Of these, the runs added for the analysis of the band edges (methods run: r²SCAN) used 8.8 vCPU-minutes.", "A calculation may also rest on runs that weren't added for it."]}}